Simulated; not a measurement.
{"material": "amorphous Al₅₆Si₄₄ oxynitride with 5% N", "nominal_atomic_percent": {"Al": 20.91, "N": 3.13, "O": 59.53, "Si": 16.43}, "how_its_cells_were_made": "The learned potential PET-MAD-S 1.6 cooled 6 melts of about 100 atoms (starting temperature 3900 to 4200 K) at 86 to 92 K/ps, with its pressure corrected to DFT's, to 45% of their starting temperature, and then to 300 K in a few ps. VASP, in r²SCAN+rVV10 without spin, then relaxed each glass's atoms and volume at 0 K. Springs kept the hot anions from pairing. So fast a quench leaves more disorder than a real glass has, and the composition may really crystallise or unmix.", "cell": "Number 5 of 6. One cell's values scatter about the glass's.", "atoms_in_the_cell": {"Al": 21, "N": 3, "O": 59, "Si": 16}, "structure": {"method": "A learned potential's quench, last relaxed in r²SCAN+rVV10 by our DFT code.", "cubic_cell_side_angstrom": 10.497, "positions_angstrom": {"Al": [[8.11, 7.22, 6.15], [7.02, 3.37, 9.61], [3.67, 9.66, 5.45], [10.37, 1.1, 8.24], [7.86, 4.82, 4.26], [4.43, 6.45, 5.81], [3.2, 1.06, 2.73], [6.2, 0.69, 8.87], [6.84, 8.98, 0.24], [5.88, 3.85, 2.36], [3.23, 4.24, 3.55], [1.11, 0.64, 0.65], [0.03, 0.19, 3.58], [3.2, 6.12, 1.01], [6.33, 1.24, 1.28], [1.83, 0.79, 5.74], [3.02, 1.63, 7.86], [0.33, 8.65, 5.58], [9.93, 8.12, 0.22], [7.82, 2.29, 6.72], [8.89, 0.47, 0.74]], "N": [[1.12, 9.09, 10.44], [10.13, 1.41, 10.12], [5.83, 9.45, 9.23]], "O": [[7.4, 3.97, 6.12], [5.4, 7.79, 3.06], [4.8, 5.7, 1.5], [8.38, 5.97, 7.49], [7.08, 9.57, 4.06], [3.07, 9.64, 8.56], [3.47, 3.39, 0.05], [4.31, 8.14, 5.71], [1.86, 9.48, 5.85], [6.33, 4.65, 8.65], [2.34, 1.18, 9.83], [9.61, 1.62, 3.97], [3.58, 0.81, 6.26], [0.58, 5.26, 8.18], [2.45, 4.77, 1.91], [4.4, 3.02, 3.01], [2.65, 5.93, 9.9], [10.15, 7.19, 1.66], [4.4, 10.23, 3.76], [2.49, 10.18, 1.77], [6.29, 3.07, 0.79], [9.59, 9.89, 5.09], [2.22, 7.43, 1.95], [6.88, 2.16, 8.22], [6.73, 5.41, 2.84], [2.65, 3.37, 7.7], [4.47, 1.18, 1.16], [6.11, 9.9, 1.7], [9.69, 7.19, 9.31], [7.28, 3.21, 3.45], [1.77, 0.78, 3.99], [3.97, 5.42, 4.53], [8.25, 6.44, 4.68], [1.73, 3.47, 3.97], [1.64, 7.63, 8.17], [9.4, 2.04, 7.25], [0.85, 5.94, 3.77], [6.08, 6.18, 6.45], [8.6, 9.26, 0.3], [7.68, 8.84, 6.49], [1.95, 2.08, 1.67], [3.8, 8.33, 0.25], [8.69, 3.78, 9.77], [10.34, 0.09, 1.85], [2.91, 5.75, 7.06], [0.8, 3.84, 0.03], [4.3, 7.33, 8.44], [0.7, 4.47, 5.95], [4.56, 1.55, 8.94], [9.49, 3.12, 1.68], [1.35, 1.36, 7.27], [10.07, 7.38, 6.56], [9.48, 4.1, 3.97], [7.91, 1.24, 2.12], [7.22, 0.83, 10.31], [7.3, 0.9, 5.83], [0.61, 8.51, 3.79], [6.77, 7.35, 0.85], [0.19, 9.83, 8.1]], "Si": [[8.72, 2.49, 2.98], [6.01, 6.65, 2.06], [7.91, 10.0, 5.4], [6.94, 5.09, 7.26], [2.42, 8.8, 0.99], [9.97, 6.43, 7.96], [5.74, 9.37, 3.2], [0.7, 7.22, 2.84], [3.75, 1.82, 10.35], [1.69, 4.53, 7.2], [1.47, 9.13, 8.75], [4.35, 8.77, 9.18], [2.86, 6.6, 8.48], [0.52, 4.44, 4.36], [9.85, 3.07, 0.09], [2.08, 3.54, 0.91]]}}, "density": {"method": "The volume that VASP's r²SCAN+rVV10 gave after the learned potential's quench.", "known_error": "It was 4% from the measured density (root mean square) in 45 oxide glasses and dense films.", "g_per_cm3": 2.87}, "thermal_conductivity": {"method": "Calculated by the harmonic theory of Allen and Feldman, in r²SCAN+rVV10 without spin, by our plane-wave PAW DFT code. That relaxed the cell's atoms again at its volume, to 0.003 eV/Å, and found its force constants by perturbation theory, at 500 eV and Γ. They were interpolated to 4×4×4 wavevectors, with the long-ranged forces of the Born charges. A mode's diffusivity sums its couplings to the others by the heat flux, and we gave that sum's delta function a Gaussian's standard deviation of 1.5 meV, which is four spacings of the lower half of the modes. The modes have Bose–Einstein statistics, and the structure is frozen at every temperature. Anharmonicity, the long free paths of sound waves, any electrons' heat and a film's interfaces are left out.", "known_error": "It usually reads low, and it failed its check on films. For about 55 bulk oxide glasses at room temperature, it gave a median 0.8 of the measured value, and 0.65 to 1.1 for eight in ten. About a quarter of those were measured as diffusivities, which we multiplied by our own heat capacities. For 19 oxide and nitride films the median was 0.8 too, but that range was 0.5 to 1.6, and it predicted the changes between one laboratory's films no better than assuming none. In–Zn and In–Ga–Zn oxides read 0.45 to 0.75, and no oxide of Hf or Zr could be checked. Other temperatures are nearly unchecked, and the cold values can be much lower still, as Si₃N₄'s was at 100 K.", "cautions": ["Some of these results are doubtful; see the notes after them."], "at_300_k_w_per_m_k": 1.17, "along_x_y_and_z_at_300_k_w_per_m_k": [1.16, 1.22, 1.13], "by_temperature_w_per_m_k": {"100 K": 0.514, "150 K": 0.76, "200 K": 0.94, "250 K": 1.07, "300 K": 1.17, "400 K": 1.3, "500 K": 1.38, "600 K": 1.43}, "notes_on_the_results": {"cautions": ["In this cell, some interpolated modes away from Γ are imaginary, and are left out."]}}, "dielectric_response": {"method": "Perturbation theory in r²SCAN+rVV10 by our DFT code, on a shifted 2×2×2 mesh, with the ions' part from the harmonic modes at Γ. One soft mode can dominate that part in a cell.", "known_error": "These weren't themselves checked against measurements. In 356 oxide cells both constants were a median 2% above those of a method in VASP, whose static constant erred by about 25% against measured oxides. That one was 1.6 to 1.8 times too high for five of nine films with much La or Zr, and only 0.4 to 0.6 of the four highest measured constants, those of Nb₂O₅, SrTa₂O₆, LaLuO₃ and a bismuth borate.", "electronic_dielectric_constant": 2.68, "static_dielectric_constant": 9.9, "mean_born_charges_e": {"Al": 2.77, "N": -2.0, "O": -1.75, "Si": 3.2}}, "run_times": ["r²SCAN+rVV10 relaxation, perturbation theory with a field and Allen–Feldman sums in our DFT code (99 atoms): 320 s on 16 vCPUs (AMD EPYC)."]}